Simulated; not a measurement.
{"formula": "PtAl", "space_group": "P2_13", "property": "relaxed structure and ground state", "method": {"name": "optB86b-vdW", "program": "VASP 6.6.1", "in_general": "The crystal is relaxed with density functional theory in VASP, a plane-wave PAW code, using optB86b-vdW, a nonlocal van der Waals functional, with spin. DFT starts from a learned potential's guess (PET-MAD or PET-OMat) where that lies near the starting structure, and from the starting structure too where the guess goes far. A few collinear magnetic orders are tried wherever a moment survives, and the relaxation keeps the starting symmetry unless such an order lowers it. All this is at 0 K, for perfectly ordered crystals, without zero-point energy, spin–orbit coupling or a Hubbard U. VASP gives the energies, forces and stresses, and our own optimiser moves the atoms and the cell, with the stress corrected for the finite cutoff."}, "structure": {"cell": {"a": 4.893}, "sites": [["Pt", "4a", 0.0941, 0.0941, 0.0941], ["Al", "4a", 0.406, 0.406, 0.406]], "relaxed_in": "optB86b-vdW", "starting_structure": "a calculated one from the Materials Project", "before_relaxation": {"space_group": "P2_13", "cell": {"a": 4.879}, "sites": [["Pt", "4a", 0.0949, 0.0949, 0.0949], ["Al", "4a", 0.406, 0.406, 0.406]]}}, "values": {"volume_Å3_per_atom": 14.65, "density_g_per_cm3": 12.59, "formation_energy_eV_per_atom": -1.042, "band_gap_eV": 0.0, "magnetic_order": "none"}, "notes_on_the_results": {"notes": ["Relaxed PtAl: space group P2_13, 8 atoms in the primitive cell, 14.65 Å³ per atom, 12.59 g/cm³", "Neighbours: Pt has 7 Al (6 at 2.61 and 1 at 2.64 Å) and 6 Pt at 3.03 Å. Al has 7 Pt (6 at 2.61 and 1 at 2.64 Å) and 6 Al at 3.03 Å.", "Formation energy: −1.042 eV per atom, from fcc Pt (space group Fm-3m) and fcc Al (space group Fm-3m).", "Magnetism: no moments. No lower state came from starting with parallel spins.", "Band gap (optB86b-vdW): none, so it is a metal. Its electrons could fill whole bands, but these overlap the next by at least 1.20 eV. The density of states at the Fermi level, averaged over about 0.1 eV, is 0.17 per eV per atom."]}, "run_times": {"this_calculation": ["VASP, optB86b-vdW single point, 4 runs (8 atoms): from 20 s (250 k-points, light settings) to 66 s (432 k-points) on 16 vCPUs, summing to 2.8 min.", "The learned potential PET-OMat, finite-difference Hessian to precondition DFT's relaxation (8 atoms): 9 s on 4 vCPUs (AMD EPYC).", "VASP, optB86b-vdW relaxation (8 atoms, 250 k-points, 3 steps): 3.4 min on 16 vCPUs (AMD EPYC).", "VASP, optB86b-vdW single point with band energies (8 atoms, 432 k-points, bands at 69 k-points): 97 s on 16 vCPUs (AMD EPYC).", "Together these used 2.1 vCPU-hours."]}}